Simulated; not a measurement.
{"material": "YGa on AlP(110)", "family": "metallic compounds on III–V and II–VI semiconductors", "design": {"semiconductor": "AlP", "face": "(110)", "contact": "YGa"}, "name": "YGa on AlP(110)", "semiconductor": "AlP", "semiconductor_face": "(110)", "contact": "YGa", "contact_structure": "relaxed from COD 2310244", "contact_space_group": "Cmcm", "spin": "none, so any magnetic order is left out", "terminating_element": null, "segregated_element": null, "method": "Periodic cells of alternating semiconductor and contact, each with two interfaces and its own orientation of the contact, which takes the strain. The learned potential PET-MAD chose each cell's endings and arrangement. Our DFT code then relaxed all but the semiconductor's middle in r²SCAN (PAW, 480 eV). A barrier joins r²SCAN's Fermi level to the bulk's HSE06 band edges through the electrostatic potential in that middle, with spin–orbit coupling in the valence edge. It and the interface energy are means of the cell's two interfaces. The interface energy is against the bulk semiconductor and the strained contact, whose strain energy is the learned potential's, at the chemical potentials given, which are in the middle of any range that is left free, and against the pure element for any added atoms. That with no reservoir has each cell at the potentials that favour it least, of those that the two crystals allow. A relaxation has settled once its forces are under 0.12 eV/Å and the next step promises under 0.03 eV, or once they are under 0.35 eV/Å and two steps have gained under 0.03 eV.", "check_against_measurements": {"summary": "This method failed its comparison with measurements on such contacts. Against 47 published barriers of cleanly laid contacts on III–V crystals, nearly all pure metals and two on an antimony-covered face, it was 0.30 eV off (root mean square), and 0.19 eV too low on average. The difference between two contacts on one crystal was 0.22 eV off, which is worse than the 0.17 eV of predicting none, though the difference between two semiconductors under one metal did beat that. These compounds, the ordered alloys and interface energies are unchecked. So these values are this method's, and aren't known to be a real contact's.", "properties": {}}, "notes": ["every interface is clean and at 0 K; the search lets the outer 3 to 4 Å of each crystal mix, which for a reactive metal can take up most or all of the contact, as that may be only 11 Å thick", "the search is short and can miss the lowest arrangement, and the barriers have no image lowering or band bending", "the k-mesh is shifted to leave out the zone's centre, so states at a band's very edge aren't sampled; a negative barrier means that the Fermi level lies in the band, and its size is rough", "VASP supplied the band edges' small steps from the k-mesh to the true extrema, and the spin–orbit shift"], "caution": "Some of these results are doubtful; see the notes after them.", "electron_barrier_eV": 0.45, "hole_barrier_eV": 1.8, "hse06_band_gap_eV": 2.26, "interface_energy_J_per_m2": -0.2, "interface_energy_with_no_reservoir_J_per_m2": 0.83, "values_are": "means over the cells", "cells_without_a_result": 0, "barrier_standard_error_eV": 0.12, "barrier_standard_error_is": "from the difference between a cell's two interfaces", "chemical_potentials_against_the_elements_eV": {"Al": -0.75, "P": -0.75, "Y": -0.78, "Ga": -0.78}, "cells": [{"contact_face": "(110)", "contact_strains_percent": [-4.8, -6.3], "area_angstrom2": 42.3, "formula": "Al25Ga12P28Y16", "electron_barrier_eV": 0.56, "hole_barrier_eV": 1.7, "interface_energy_J_per_m2": -0.46, "rough_electron_barriers_at_the_semiconductors_upper_and_lower_faces_from_the_field_in_its_middle_eV": [0.85, 0.26], "k_mesh": [4, 4, 1], "largest_force_eV_per_angstrom": 0.116, "relaxation_settled": true, "thickest_mixed_layer_angstrom": 0.0, "contact_atoms": 28, "contact_atoms_over_3.6_angstrom_from_the_semiconductors": 20, "structure_from_the_learned_potential": {"lattice_angstrom": [[3.869, 5.472, 0.0], [-3.869, 5.472, 0.0], [-0.021, 4.749, 40.412]], "species": ["Ga", "Ga", "Ga", "Ga", "Y", "Y", "Y", "Y", "P", "P", "Al", "P", "P", "Al", "Al", "Al", "Al", "P", "P", "Al", "P", "Al", "P", "Al", "P", "Al", "P", "Al", "P", "Al", "P", "Al", "P", "Al", "P", "Al", "P", "Al", "P", "Al", "P", "Al", "P", "Al", "P", "Al", "P", "P", "P", "Al", "Al", "P", "P", "Al", "Al", "Al", "Al", "P", "P", "P", "P", "Y", "Y", "Y", "Y", "Ga", "Ga", "Ga", "Ga", "Y", "Y", "Y", "Y", "Ga", "Ga", "Ga", "Ga", "Y", "Y", "Y", "Y"], "cartesian_positions_angstrom": [[0.004, 2.87, -15.43], [0.013, 8.341, -15.429], [-1.926, 6.878, -14.704], [1.945, 6.904, -14.682], [1.942, 4.242, -13.724], [-1.927, 4.24, -13.675], [0.02, 7.044, -12.346], [-0.003, 1.571, -12.343], [0.027, 9.773, -11.667], [-0.011, 4.302, -11.666], [1.944, 3.475, -10.722], [1.945, 6.961, -9.88], [-1.925, 6.8, -9.742], [-0.134, 10.907, -9.572], [0.155, 5.436, -9.574], [1.942, 8.181, -7.832], [-1.928, 8.199, -7.752], [-0.004, 4.083, -7.685], [0.018, 9.554, -7.682], [-3.867, 5.483, -5.768], [-1.931, 6.837, -5.817], [0.004, 5.483, -5.769], [1.938, 6.849, -5.849], [1.935, 2.736, -3.869], [0.0, 9.576, -3.869], [1.935, 8.208, -3.869], [0.0, 4.104, -3.869], [-3.869, 5.472, -1.935], [-1.935, 6.84, -1.935], [0.0, 5.472, -1.935], [1.935, 6.84, -1.935], [1.935, 2.736, 0.0], [0.0, 9.576, 0.0], [-1.935, 2.736, 0.0], [0.0, 4.104, 0.0], [-3.869, 5.472, 1.935], [-1.935, 6.84, 1.935], [0.0, 5.472, 1.935], [1.935, 6.84, 1.935], [-1.935, 8.208, 3.869], [0.0, 9.576, 3.869], [-1.935, 2.736, 3.869], [0.0, 4.104, 3.869], [-3.873, 5.463, 5.814], [-1.938, 6.829, 5.794], [-0.004, 5.463, 5.814], [1.932, 6.829, 5.793], [-0.006, 4.1, 7.76], [-0.005, 9.57, 7.761], [1.929, 8.204, 7.712], [-1.942, 8.205, 7.712], [1.924, 6.802, 9.618], [-1.944, 6.801, 9.618], [-0.01, 5.44, 9.735], [-0.01, 10.913, 9.734], [-1.945, 8.188, 11.489], [1.924, 8.188, 11.489], [-0.009, 4.156, 11.72], [-0.009, 9.629, 11.72], [-1.947, 7.214, 13.624], [1.922, 7.214, 13.624], [1.922, 4.516, 13.996], [-1.948, 4.516, 13.996], [-0.012, 7.317, 15.504], [-0.012, 1.845, 15.504], [-0.013, 10.11, 16.496], [-0.013, 4.638, 16.496], [-1.948, 3.224, 17.314], [1.921, 3.224, 17.315], [-1.946, 5.981, 18.483], [1.923, 5.981, 18.483], [-0.013, 8.822, 19.578], [-0.013, 3.35, 19.578], [-0.011, 6.156, 20.81], [-0.012, 0.684, 20.81], [1.923, 4.674, 21.445], [-1.946, 4.674, 21.443], [-1.946, 7.473, 22.684], [1.923, 7.477, 22.685], [-0.013, 10.316, 23.771], [-0.01, 4.843, 23.77]]}, "structure_relaxed_in_r2scan": {"lattice_angstrom": [[3.869, 5.472, 0.0], [-3.869, 5.472, 0.0], [-0.019, 4.747, 40.518]], "species": ["Ga", "Ga", "Ga", "Ga", "Y", "Y", "Y", "Y", "P", "P", "Al", "P", "P", "Al", "Al", "Al", "Al", "P", "P", "Al", "P", "Al", "P", "Al", "P", "Al", "P", "Al", "P", "Al", "P", "Al", "P", "Al", "P", "Al", "P", "Al", "P", "Al", "P", "Al", "P", "Al", "P", "Al", "P", "P", "P", "Al", "Al", "P", "P", "Al", "Al", "Al", "Al", "P", "P", "P", "P", "Y", "Y", "Y", "Y", "Ga", "Ga", "Ga", "Ga", "Y", "Y", "Y", "Y", "Ga", "Ga", "Ga", "Ga", "Y", "Y", "Y", "Y"], "cartesian_positions_angstrom": [[0.009, 2.868, -15.461], [0.003, 8.34, -15.461], [-1.929, 6.87, -14.718], [1.941, 6.895, -14.716], [1.941, 4.244, -13.722], [-1.929, 4.222, -13.696], [0.02, 7.042, -12.324], [-0.009, 1.57, -12.323], [0.066, 9.791, -11.617], [-0.054, 4.319, -11.619], [1.941, 3.421, -10.863], [1.939, 6.919, -9.877], [-1.929, 6.868, -9.698], [-0.083, 10.942, -9.575], [0.093, 5.469, -9.575], [1.938, 8.173, -7.838], [-1.931, 8.218, -7.718], [-0.014, 4.088, -7.698], [0.02, 9.561, -7.698], [-3.87, 5.481, -5.779], [-1.932, 6.84, -5.8], [0.004, 5.48, -5.779], [1.936, 6.851, -5.846], [1.935, 2.736, -3.869], [0.0, 9.576, -3.869], [1.935, 8.208, -3.869], [0.0, 4.104, -3.869], [-3.869, 5.472, -1.935], [-1.935, 6.84, -1.935], [0.0, 5.472, -1.935], [1.935, 6.84, -1.935], [1.935, 2.736, 0.0], [0.0, 9.576, 0.0], [-1.935, 2.736, 0.0], [0.0, 4.104, 0.0], [-3.869, 5.472, 1.935], [-1.935, 6.84, 1.935], [0.0, 5.472, 1.935], [1.935, 6.84, 1.935], [-1.935, 8.208, 3.869], [0.0, 9.576, 3.869], [-1.935, 2.736, 3.869], [0.0, 4.104, 3.869], [-3.873, 5.465, 5.814], [-1.938, 6.83, 5.787], [-0.004, 5.464, 5.814], [1.93, 6.83, 5.786], [-0.007, 4.093, 7.745], [-0.007, 9.564, 7.744], [1.928, 8.2, 7.709], [-1.942, 8.2, 7.709], [1.926, 6.789, 9.602], [-1.944, 6.789, 9.602], [-0.009, 5.432, 9.716], [-0.009, 10.904, 9.715], [-1.945, 8.173, 11.467], [1.924, 8.173, 11.467], [-0.011, 4.142, 11.685], [-0.011, 9.615, 11.685], [-1.947, 7.243, 13.622], [1.922, 7.243, 13.622], [1.923, 4.54, 13.931], [-1.946, 4.54, 13.933], [-0.013, 7.348, 15.509], [-0.012, 1.877, 15.509], [-0.013, 10.146, 16.5], [-0.013, 4.674, 16.5], [-1.947, 3.221, 17.341], [1.922, 3.22, 17.342], [-1.948, 5.986, 18.53], [1.922, 5.986, 18.529], [-0.012, 8.844, 19.599], [-0.014, 3.372, 19.599], [-0.012, 6.193, 20.851], [-0.014, 0.721, 20.851], [1.922, 4.648, 21.5], [-1.948, 4.647, 21.496], [-1.948, 7.476, 22.789], [1.921, 7.48, 22.78], [-0.011, 10.31, 23.836], [-0.015, 4.838, 23.836]]}}, {"contact_face": "(010)", "contact_strains_percent": [2.8, -2.8], "area_angstrom2": 105.9, "formula": "Al63Ga24P70Y35", "electron_barrier_eV": 0.42, "hole_barrier_eV": 1.84, "interface_energy_J_per_m2": -0.07, "rough_electron_barriers_at_the_semiconductors_upper_and_lower_faces_from_the_field_in_its_middle_eV": [0.3, 0.54], "k_mesh": [4, 2, 1], "largest_force_eV_per_angstrom": 0.056, "relaxation_settled": true, "thickest_mixed_layer_angstrom": 1.3, "contact_atoms": 59, "contact_atoms_over_3.6_angstrom_from_the_semiconductors": 35, "structure_from_the_learned_potential": {"lattice_angstrom": [[-7.738, 5.472, 0.0], [-3.869, -10.944, 0.0], [1.515, 2.657, 39.605]], "species": ["Ga", "Ga", "Ga", "Ga", "Ga", "Ga", "Y", "Y", "Y", "Y", "Y", "Y", "P", "Y", "Y", "P", "P", "Y", "Y", "P", "Y", "P", "Al", "P", "Al", "Al", "P", "P", "Al", "Al", "P", "Al", "P", "P", "P", "Al", "Al", "P", "P", "Al", "Al", "Al", "P", "Al", "Al", "Al", "Al", "P", "Al", "P", "P", "P", "P", "Al", "P", "Al", "P", "Al", "P", "Al", "P", "Al", "P", "Al", "P", "Al", "P", "Al", "P", "Al", "P", "Al", "P", "Al", "P", "Al", "P", "Al", "P", "Al", "P", "Al", "P", "Al", "P", "Al", "P", "Al", "P", "Al", "P", "Al", "P", "Al", "P", "Al", "P", "Al", "P", "Al", "P", "Al", "P", "Al", "P", "Al", "P", "Al", "P", "Al", "P", "Al", "P", "Al", "P", "Al", "P", "Al", "P", "Al", "P", "Al", "P", "P", "P", "P", "P", "Al", "Al", "Al", "P", "Al", "Al", "Al", "P", "Al", "Al", "Al", "Al", "P", "P", "P", "P", "Al", "Al", "P", "P", "Y", "P", "P", "Y", "Y", "Y", "Y", "Y", "P", "Y", "Y", "Y", "Y", "Y", "Y", "Ga", "Ga", "Ga", "Ga", "Ga", "Ga", "Ga", "Ga", "Ga", "Ga", "Ga", "Ga", "Y", "Y", "Y", "Y", "Y", "Y", "Y", "Y", "Y", "Y", "Y", "Y", "Ga", "Ga", "Ga", "Ga", "Ga", "Ga"], "cartesian_positions_angstrom": [[-4.694, -4.148, -17.529], [-8.441, 3.263, -17.169], [-2.701, 1.252, -17.121], [-10.359, -2.176, -17.028], [-8.402, -5.922, -17.064], [-6.556, -0.449, -17.031], [-5.462, 2.24, -16.554], [-3.648, -1.579, -16.455], [-7.443, -3.176, -16.409], [-9.509, 0.658, -16.377], [-5.491, -6.892, -16.351], [-11.448, -4.855, -16.3], [-4.525, -4.395, -15.182], [-7.836, 3.339, -14.221], [-8.355, -5.85, -14.033], [-6.264, -3.663, -13.948], [-4.951, -8.463, -13.934], [-3.031, 0.738, -13.909], [-6.679, -0.301, -13.86], [-5.356, 2.21, -13.811], [-2.6, -6.94, -13.823], [-9.137, 1.111, -13.598], [-11.058, -4.701, -13.23], [-3.94, -1.341, -11.97], [-2.013, -2.839, -11.763], [-5.846, -2.827, -11.72], [-7.883, -1.597, -11.702], [-7.788, 4.272, -11.635], [-5.64, -7.933, -11.578], [-5.711, 2.926, -11.544], [-7.653, -6.667, -11.525], [-9.805, -3.008, -11.348], [-3.703, -6.709, -11.394], [-1.954, 1.379, -9.803], [-5.833, 1.307, -9.808], [-3.869, -0.059, -9.867], [-7.797, -0.08, -9.807], [-1.881, -4.026, -9.712], [-5.74, -4.061, -9.689], [-7.785, 5.471, -9.582], [-7.648, -5.454, -9.55], [-3.793, -5.39, -9.531], [-9.66, -4.227, -9.427], [-5.798, 2.678, -7.79], [-5.797, -8.24, -7.768], [-5.795, -2.677, -7.763], [-1.933, -2.717, -7.733], [-3.853, -1.325, -7.83], [-9.67, -2.698, -7.637], [-7.746, -1.33, -7.778], [-7.726, 4.065, -7.709], [-3.877, -6.836, -7.679], [-7.724, -6.892, -7.702], [-3.859, -0.007, -5.829], [-5.81, -4.076, -5.835], [-7.724, -5.48, -5.791], [-5.797, 1.359, -5.824], [-7.724, 5.467, -5.788], [-1.948, -4.102, -5.814], [-3.89, -5.456, -5.77], [-1.92, 1.353, -5.824], [-7.741, 0.009, -5.808], [-9.658, -4.118, -5.766], [-5.804, -8.208, -3.869], [-3.869, -1.368, -3.869], [-5.804, -2.736, -3.869], [-7.738, -6.84, -3.869], [-9.673, -2.736, -3.869], [-7.738, 4.104, -3.869], [-1.935, -2.736, -3.869], [-3.869, -6.84, -3.869], [-5.804, 2.736, -3.869], [-7.738, -1.368, -3.869], [-3.869, -5.472, -1.935], [-1.935, 1.368, -1.935], [-3.869, 0.0, -1.935], [-5.804, -4.104, -1.935], [-7.738, 0.0, -1.935], [-9.673, -4.104, -1.935], [-7.738, 5.472, -1.935], [-1.935, -4.104, -1.935], [-7.738, -5.472, -1.935], [-5.804, 1.368, -1.935], [-1.935, -2.736, 0.0], [-3.869, -6.84, 0.0], [-5.804, -8.208, 0.0], [-3.869, -1.368, 0.0], [-5.804, 2.736, 0.0], [-7.738, -1.368, 0.0], [-9.673, -2.736, 0.0], [-7.738, 4.104, 0.0], [-5.804, -2.736, 0.0], [-7.738, -6.84, 0.0], [-7.738, 5.472, 1.935], [-1.935, -4.104, 1.935], [-3.869, -5.472, 1.935], [-1.935, 1.368, 1.935], [-7.738, -5.472, 1.935], [-5.804, 1.368, 1.935], [-7.738, 0.0, 1.935], [-9.673, -4.104, 1.935], [-3.869, 0.0, 1.935], [-5.804, -4.104, 1.935], [-9.673, -2.736, 3.869], [-7.738, 4.104, 3.869], [-1.935, -2.736, 3.869], [-3.869, -6.84, 3.869], [-5.804, -2.736, 3.869], [-7.738, -6.84, 3.869], [-5.804, 2.736, 3.869], [-7.738, -1.368, 3.869], [-5.804, -8.208, 3.869], [-3.869, -1.368, 3.869], [-7.75, 0.021, 5.789], [-9.702, -4.12, 5.805], [-7.726, 5.398, 5.858], [-1.93, -4.065, 5.856], [-3.884, 0.003, 5.792], [-5.81, -4.104, 5.817], [-7.76, -5.448, 5.728], [-5.818, 1.378, 5.843], [-3.856, -5.445, 5.785], [-1.911, 1.299, 5.747], [-7.78, -6.912, 7.568], [-7.747, -1.344, 7.724], [-3.855, -1.357, 7.744], [-3.861, -6.862, 7.72], [-5.803, -8.199, 7.562], [-5.799, -2.67, 7.696], [-9.62, -2.739, 7.707], [-7.754, 4.082, 7.943], [-5.839, 2.645, 7.855], [-1.978, -2.786, 7.875], [-7.611, -5.451, 9.378], [-1.98, 1.437, 9.537], [-3.997, -5.549, 9.66], [-3.825, -0.061, 9.701], [-7.876, -0.044, 9.702], [-11.427, -5.229, 9.73], [-5.8, -3.944, 9.67], [-9.452, -3.972, 9.707], [-5.911, 1.297, 9.865], [-2.047, -4.107, 9.879], [-6.703, -7.553, 10.656], [-6.892, -2.928, 11.703], [-4.682, -6.714, 11.748], [-3.121, -1.309, 11.808], [-8.214, 2.859, 11.957], [-8.13, -0.817, 11.999], [-10.984, -5.564, 12.093], [-10.099, -2.704, 12.196], [-4.111, -3.926, 12.222], [-5.534, -0.039, 12.369], [-8.206, -5.723, 12.417], [-1.862, 1.049, 12.396], [-4.132, 2.526, 12.459], [-5.103, -6.903, 14.621], [-8.827, 0.298, 14.627], [-6.976, -3.158, 14.661], [-3.063, -1.484, 14.733], [-10.86, -5.145, 14.845], [-5.02, 2.292, 14.935], [-7.963, 3.035, 15.351], [-4.056, -4.196, 15.312], [-9.894, -2.386, 15.359], [-5.95, -0.472, 15.438], [-2.091, 1.258, 15.445], [-7.937, -5.903, 15.476], [-5.013, -2.366, 16.988], [-6.913, -7.813, 17.034], [-3.097, -6.004, 16.938], [-6.992, 1.29, 17.066], [-1.161, -0.566, 17.056], [-8.895, -4.138, 17.077], [-2.13, -3.307, 17.73], [-4.043, -8.713, 17.751], [-7.945, -1.424, 17.711], [-4.038, 0.365, 17.762], [-6.008, 4.046, 17.776], [-5.963, -5.083, 17.711], [-5.112, -2.396, 20.081], [-6.947, -7.853, 20.128], [-3.074, -6.034, 20.191], [-6.978, 1.317, 20.161], [-1.107, -0.535, 20.123], [-8.868, -4.12, 20.192], [-2.098, -3.325, 20.815], [-4.055, -8.746, 20.843], [-7.93, -1.406, 20.975], [-4.138, 0.432, 20.831], [-5.961, 4.027, 20.88], [-5.946, -5.123, 20.864]]}, "structure_relaxed_in_r2scan": {"lattice_angstrom": [[-7.738, 5.472, 0.0], [-3.869, -10.944, 0.0], [1.51, 2.653, 39.561]], "species": ["Ga", "Ga", "Ga", "Ga", "Ga", "Ga", "Y", "Y", "Y", "Y", "Y", "Y", "P", "Y", "Y", "P", "P", "Y", "Y", "P", "Y", "P", "Al", "P", "Al", "Al", "P", "P", "Al", "Al", "P", "Al", "P", "P", "P", "Al", "Al", "P", "P", "Al", "Al", "Al", "P", "Al", "Al", "Al", "Al", "P", "Al", "P", "P", "P", "P", "Al", "P", "Al", "P", "Al", "P", "Al", "P", "Al", "P", "Al", "P", "Al", "P", "Al", "P", "Al", "P", "Al", "P", "Al", "P", "Al", "P", "Al", "P", "Al", "P", "Al", "P", "Al", "P", "Al", "P", "Al", "P", "Al", "P", "Al", "P", "Al", "P", "Al", "P", "Al", "P", "Al", "P", "Al", "P", "Al", "P", "Al", "P", "Al", "P", "Al", "P", "Al", "P", "Al", "P", "Al", "P", "Al", "P", "Al", "P", "Al", "P", "P", "P", "P", "P", "Al", "Al", "Al", "P", "Al", "Al", "Al", "P", "Al", "Al", "Al", "Al", "P", "P", "P", "P", "Al", "Al", "P", "P", "Y", "P", "P", "Y", "Y", "Y", "Y", "Y", "P", "Y", "Y", "Y", "Y", "Y", "Y", "Ga", "Ga", "Ga", "Ga", "Ga", "Ga", "Ga", "Ga", "Ga", "Ga", "Ga", "Ga", "Y", "Y", "Y", "Y", "Y", "Y", "Y", "Y", "Y", "Y", "Y", "Y", "Ga", "Ga", "Ga", "Ga", "Ga", "Ga"], "cartesian_positions_angstrom": [[-4.702, -4.156, -17.501], [-8.441, 3.251, -17.17], [-2.697, 1.276, -17.109], [-10.351, -2.191, -17.031], [-8.37, -5.911, -17.06], [-6.562, -0.431, -17.014], [-5.475, 2.259, -16.556], [-3.631, -1.612, -16.397], [-7.429, -3.176, -16.41], [-9.501, 0.663, -16.363], [-5.504, -6.875, -16.332], [-11.45, -4.854, -16.284], [-4.515, -4.37, -15.143], [-7.897, 3.338, -14.218], [-8.364, -5.828, -14.053], [-6.284, -3.638, -13.94], [-4.946, -8.478, -13.927], [-3.057, 0.753, -13.949], [-6.719, -0.3, -13.896], [-5.401, 2.206, -13.826], [-2.599, -6.955, -13.836], [-9.161, 1.1, -13.55], [-11.045, -4.666, -13.222], [-3.928, -1.333, -11.97], [-2.021, -2.841, -11.77], [-5.847, -2.812, -11.731], [-7.881, -1.585, -11.68], [-7.774, 4.276, -11.644], [-5.653, -7.952, -11.599], [-5.727, 2.918, -11.577], [-7.658, -6.701, -11.528], [-9.789, -2.993, -11.33], [-3.717, -6.738, -11.383], [-1.956, 1.375, -9.799], [-5.836, 1.322, -9.812], [-3.875, -0.051, -9.886], [-7.797, -0.067, -9.824], [-1.886, -4.022, -9.715], [-5.745, -4.062, -9.697], [-7.79, 5.464, -9.601], [-7.654, -5.457, -9.578], [-3.794, -5.39, -9.548], [-9.666, -4.238, -9.418], [-5.798, 2.679, -7.808], [-5.798, -8.242, -7.786], [-5.797, -2.684, -7.779], [-1.937, -2.718, -7.748], [-3.858, -1.324, -7.834], [-9.668, -2.702, -7.652], [-7.745, -1.329, -7.784], [-7.729, 4.066, -7.712], [-3.878, -6.837, -7.682], [-7.724, -6.888, -7.71], [-3.861, -0.008, -5.843], [-5.812, -4.073, -5.831], [-7.725, -5.482, -5.804], [-5.798, 1.364, -5.823], [-7.725, 5.467, -5.802], [-1.948, -4.099, -5.811], [-3.89, -5.458, -5.782], [-1.921, 1.358, -5.821], [-7.741, 0.006, -5.823], [-9.659, -4.115, -5.763], [-5.804, -8.208, -3.869], [-3.869, -1.368, -3.869], [-5.804, -2.736, -3.869], [-7.738, -6.84, -3.869], [-9.673, -2.736, -3.869], [-7.738, 4.104, -3.869], [-1.935, -2.736, -3.869], [-3.869, -6.84, -3.869], [-5.804, 2.736, -3.869], [-7.738, -1.368, -3.869], [-3.869, -5.472, -1.935], [-1.935, 1.368, -1.935], [-3.869, 0.0, -1.935], [-5.804, -4.104, -1.935], [-7.738, 0.0, -1.935], [-9.673, -4.104, -1.935], [-7.738, 5.472, -1.935], [-1.935, -4.104, -1.935], [-7.738, -5.472, -1.935], [-5.804, 1.368, -1.935], [-1.935, -2.736, 0.0], [-3.869, -6.84, 0.0], [-5.804, -8.208, 0.0], [-3.869, -1.368, 0.0], [-5.804, 2.736, 0.0], [-7.738, -1.368, 0.0], [-9.673, -2.736, 0.0], [-7.738, 4.104, 0.0], [-5.804, -2.736, 0.0], [-7.738, -6.84, 0.0], [-7.738, 5.472, 1.935], [-1.935, -4.104, 1.935], [-3.869, -5.472, 1.935], [-1.935, 1.368, 1.935], [-7.738, -5.472, 1.935], [-5.804, 1.368, 1.935], [-7.738, 0.0, 1.935], [-9.673, -4.104, 1.935], [-3.869, 0.0, 1.935], [-5.804, -4.104, 1.935], [-9.673, -2.736, 3.869], [-7.738, 4.104, 3.869], [-1.935, -2.736, 3.869], [-3.869, -6.84, 3.869], [-5.804, -2.736, 3.869], [-7.738, -6.84, 3.869], [-5.804, 2.736, 3.869], [-7.738, -1.368, 3.869], [-5.804, -8.208, 3.869], [-3.869, -1.368, 3.869], [-7.746, 0.023, 5.806], [-9.698, -4.111, 5.798], [-7.722, 5.4, 5.877], [-1.929, -4.06, 5.85], [-3.885, 0.004, 5.814], [-5.806, -4.09, 5.817], [-7.755, -5.444, 5.75], [-5.816, 1.388, 5.838], [-3.854, -5.444, 5.803], [-1.91, 1.305, 5.746], [-7.775, -6.911, 7.577], [-7.744, -1.332, 7.74], [-3.851, -1.349, 7.762], [-3.865, -6.853, 7.726], [-5.802, -8.202, 7.582], [-5.799, -2.668, 7.726], [-9.618, -2.726, 7.712], [-7.748, 4.094, 7.939], [-5.836, 2.648, 7.872], [-1.97, -2.775, 7.883], [-7.614, -5.459, 9.401], [-1.97, 1.442, 9.544], [-3.968, -5.538, 9.675], [-3.809, -0.053, 9.734], [-7.867, -0.019, 9.718], [-11.443, -5.228, 9.747], [-5.802, -3.96, 9.68], [-9.472, -3.998, 9.664], [-5.893, 1.295, 9.854], [-2.037, -4.098, 9.862], [-6.633, -7.546, 10.701], [-6.877, -2.942, 11.695], [-4.617, -6.704, 11.749], [-3.106, -1.3, 11.804], [-8.25, 2.852, 11.974], [-8.121, -0.861, 11.955], [-10.979, -5.571, 12.093], [-10.08, -2.744, 12.185], [-4.104, -3.887, 12.261], [-5.544, -0.063, 12.364], [-8.183, -5.732, 12.464], [-1.874, 1.04, 12.432], [-4.14, 2.518, 12.434], [-5.098, -6.908, 14.626], [-8.825, 0.331, 14.587], [-6.981, -3.148, 14.627], [-3.051, -1.505, 14.735], [-10.873, -5.148, 14.835], [-5.028, 2.287, 14.915], [-7.961, 3.053, 15.404], [-4.066, -4.206, 15.34], [-9.875, -2.379, 15.339], [-5.954, -0.482, 15.432], [-2.092, 1.241, 15.472], [-7.94, -5.904, 15.477], [-5.005, -2.36, 16.98], [-6.908, -7.814, 17.029], [-3.101, -6.014, 16.919], [-6.997, 1.285, 17.058], [-1.161, -0.554, 17.078], [-8.901, -4.145, 17.069], [-2.132, -3.32, 17.721], [-4.037, -8.724, 17.738], [-7.956, -1.432, 17.678], [-4.037, 0.37, 17.74], [-6.001, 4.033, 17.748], [-5.963, -5.075, 17.701], [-5.114, -2.415, 20.036], [-6.944, -7.87, 20.104], [-3.071, -6.032, 20.175], [-6.986, 1.329, 20.108], [-1.095, -0.541, 20.111], [-8.87, -4.111, 20.173], [-2.102, -3.321, 20.792], [-4.063, -8.742, 20.825], [-7.934, -1.404, 20.936], [-4.142, 0.431, 20.815], [-5.944, 4.025, 20.827], [-5.961, -5.117, 20.817]]}}, {"contact_face": "(010)", "contact_strains_percent": [5.7, -5.4], "area_angstrom2": 105.9, "formula": "Al60Ga24P66Y36", "electron_barrier_eV": 0.39, "hole_barrier_eV": 1.87, "interface_energy_J_per_m2": -0.07, "rough_electron_barriers_at_the_semiconductors_upper_and_lower_faces_from_the_field_in_its_middle_eV": [0.23, 0.54], "k_mesh": [4, 2, 1], "largest_force_eV_per_angstrom": 0.071, "relaxation_settled": true, "thickest_mixed_layer_angstrom": 2.0, "contact_atoms": 60, "contact_atoms_over_3.6_angstrom_from_the_semiconductors": 34, "structure_from_the_learned_potential": {"lattice_angstrom": [[-7.738, 5.472, 0.0], [-3.869, -10.944, 0.0], [-2.337, 0.696, 38.345]], "species": ["Ga", "Ga", "Ga", "Ga", "Ga", "Ga", "Y", "Y", "Y", "Y", "Y", "Y", "P", "Y", "Y", "P", "Y", "Y", "P", "Y", "P", "P", "Al", "Y", "Al", "P", "P", "Al", "P", "P", "Al", "P", "Al", "Al", "Al", "Al", "P", "Al", "Al", "Al", "P", "Al", "P", "P", "P", "Al", "P", "Al", "P", "Al", "P", "Al", "P", "Al", "P", "Al", "P", "Al", "P", "Al", "P", "Al", "P", "Al", "P", "Al", "P", "Al", "P", "Al", "P", "Al", "P", "Al", "P", "Al", "P", "Al", "P", "Al", "P", "Al", "P", "Al", "P", "Al", "P", "Al", "P", "Al", "P", "Al", "P", "Al", "P", "Al", "P", "Al", "P", "Al", "P", "Al", "P", "Al", "P", "Al", "P", "Al", "P", "Al", "P", "Al", "P", "Al", "P", "P", "P", "P", "P", "Al", "P", "Al", "Al", "Al", "Al", "Al", "Al", "Al", "Al", "P", "P", "Al", "P", "P", "P", "P", "P", "Y", "Al", "Al", "Al", "P", "P", "Y", "Y", "Y", "P", "Y", "Y", "P", "Y", "Y", "Y", "Y", "Y", "Y", "Ga", "Ga", "Ga", "Ga", "Ga", "Ga", "Ga", "Ga", "Ga", "Ga", "Ga", "Ga", "Y", "Y", "Y", "Y", "Y", "Y", "Y", "Y", "Y", "Y", "Y", "Y", "Ga", "Ga", "Ga", "Ga", "Ga", "Ga"], "cartesian_positions_angstrom": [[-7.631, -7.406, -15.506], [-3.498, -5.559, -15.514], [-1.689, -0.014, -15.497], [-5.561, -1.952, -15.489], [-7.505, 1.763, -15.518], [-9.398, -3.736, -15.439], [-2.638, -2.808, -14.952], [-4.658, 0.834, -14.874], [-6.478, -4.743, -14.767], [-8.373, -0.976, -14.737], [-6.566, 4.477, -14.735], [-4.528, -8.239, -14.71], [-5.784, -6.748, -12.81], [-1.798, -0.05, -12.403], [-9.415, -3.697, -12.269], [-2.734, -2.578, -12.291], [-3.289, -5.318, -12.294], [-5.479, -2.016, -12.259], [-4.52, 0.557, -12.216], [-7.808, 1.878, -12.015], [-8.22, -1.01, -11.936], [-6.876, 4.585, -11.911], [-6.682, -4.852, -11.822], [-8.196, -7.641, -11.742], [-4.342, -7.923, -11.266], [-1.818, 1.454, -9.828], [-5.591, -4.056, -9.781], [-4.016, 0.33, -9.826], [-6.001, 1.552, -9.675], [-1.929, -4.304, -9.712], [-7.503, 5.499, -9.707], [-9.682, -3.843, -9.542], [-7.795, -0.171, -9.636], [-7.762, -5.212, -9.519], [-3.855, -5.749, -9.472], [-1.971, -2.77, -7.891], [-3.838, -1.274, -7.957], [-5.712, -2.722, -7.797], [-5.804, -8.262, -7.727], [-5.889, 2.755, -7.69], [-7.749, -6.878, -7.812], [-9.649, -2.704, -7.555], [-7.797, 4.12, -7.792], [-7.668, -1.429, -7.678], [-3.889, -6.911, -7.5], [-3.88, -0.041, -5.854], [-5.787, -4.077, -5.841], [-7.702, -5.498, -5.817], [-5.79, 1.366, -5.792], [-7.764, 5.453, -5.811], [-1.928, -4.053, -5.858], [-3.857, -5.408, -5.715], [-1.965, 1.336, -5.802], [-7.73, 0.028, -5.788], [-9.66, -4.174, -5.75], [-5.804, -8.208, -3.869], [-3.869, -1.368, -3.869], [-5.804, -2.736, -3.869], [-7.738, -6.84, -3.869], [-9.673, -2.736, -3.869], [-7.738, 4.104, -3.869], [-1.935, -2.736, -3.869], [-3.869, -6.84, -3.869], [-5.804, 2.736, -3.869], [-7.738, -1.368, -3.869], [-3.869, -5.472, -1.935], [-1.935, 1.368, -1.935], [-3.869, 0.0, -1.935], [-5.804, -4.104, -1.935], [-7.738, 0.0, -1.935], [-9.673, -4.104, -1.935], [-7.738, 5.472, -1.935], [-1.935, -4.104, -1.935], [-7.738, -5.472, -1.935], [-5.804, 1.368, -1.935], [-1.935, -2.736, 0.0], [-3.869, -6.84, 0.0], [-5.804, -8.208, 0.0], [-3.869, -1.368, 0.0], [-5.804, 2.736, 0.0], [-7.738, -1.368, 0.0], [-9.673, -2.736, 0.0], [-7.738, 4.104, 0.0], [-5.804, -2.736, 0.0], [-7.738, -6.84, 0.0], [-7.738, 5.472, 1.935], [-1.935, -4.104, 1.935], [-3.869, -5.472, 1.935], [-1.935, 1.368, 1.935], [-7.738, -5.472, 1.935], [-5.804, 1.368, 1.935], [-7.738, 0.0, 1.935], [-9.673, -4.104, 1.935], [-3.869, 0.0, 1.935], [-5.804, -4.104, 1.935], [-9.673, -2.736, 3.869], [-7.738, 4.104, 3.869], [-1.935, -2.736, 3.869], [-3.869, -6.84, 3.869], [-5.804, -2.736, 3.869], [-7.738, -6.84, 3.869], [-5.804, 2.736, 3.869], [-7.738, -1.368, 3.869], [-5.804, -8.208, 3.869], [-3.869, -1.368, 3.869], [-7.733, -0.008, 5.819], [-9.678, -4.113, 5.825], [-7.758, 5.483, 5.753], [-1.932, -4.124, 5.825], [-3.854, 0.027, 5.731], [-5.824, -4.108, 5.833], [-7.75, -5.496, 5.837], [-5.798, 1.372, 5.816], [-3.879, -5.458, 5.778], [-1.935, 1.394, 5.823], [-3.828, -1.401, 7.584], [-7.808, 4.057, 7.628], [-3.853, -6.81, 7.718], [-7.746, -1.368, 7.798], [-5.762, -8.159, 7.738], [-7.75, -6.858, 7.877], [-5.797, -2.707, 7.746], [-5.865, 2.717, 7.764], [-9.673, -2.743, 7.76], [-1.964, -2.831, 7.801], [-3.834, 0.141, 9.308], [-7.664, 5.486, 9.451], [-7.609, -5.248, 9.668], [-4.045, -5.545, 9.7], [-5.839, 1.349, 9.707], [-9.672, -4.051, 9.714], [-7.79, -0.136, 9.823], [-5.678, -9.416, 9.78], [-5.708, -3.848, 9.792], [-2.018, -4.192, 9.88], [-7.765, 3.867, 11.153], [-3.553, -1.136, 11.181], [-3.942, 2.92, 11.224], [-4.476, -7.831, 11.618], [-6.078, -5.561, 11.922], [-2.024, -2.804, 11.958], [-7.905, -1.196, 12.063], [-6.103, 4.318, 12.461], [-9.039, -3.897, 12.412], [-5.442, -2.492, 12.46], [-6.897, 1.5, 12.529], [-4.288, 0.362, 12.579], [-2.735, -5.625, 12.579], [-1.477, 0.26, 12.612], [-6.338, -7.626, 13.586], [-5.939, -4.986, 14.968], [-4.025, -8.435, 14.98], [-7.891, -1.228, 14.987], [-2.106, -3.032, 15.058], [-5.93, 4.228, 15.139], [-4.023, 0.679, 15.214], [-8.852, -3.961, 15.668], [-1.124, -0.262, 15.693], [-6.934, 1.508, 15.733], [-5.032, -2.176, 15.675], [-3.009, -5.769, 15.719], [-6.919, -7.585, 16.091], [-4.919, -6.684, 17.402], [-10.807, -4.836, 17.331], [-5.061, 2.42, 17.493], [-3.073, -1.228, 17.339], [-8.851, 0.592, 17.348], [-6.916, -3.066, 17.302], [-2.024, 1.484, 18.16], [-7.948, 3.366, 18.08], [-5.997, -0.349, 18.099], [-4.018, -3.942, 18.085], [-9.788, -2.149, 18.095], [-7.922, -5.707, 18.136], [-4.951, -6.696, 20.493], [-10.796, -4.855, 20.516], [-4.998, 2.462, 20.527], [-3.068, -1.183, 20.476], [-8.88, 0.59, 20.484], [-6.928, -3.055, 20.488], [-2.076, 1.55, 21.264], [-7.97, 3.362, 21.142], [-5.986, -0.281, 21.191], [-3.98, -3.972, 21.167], [-9.812, -2.154, 21.262], [-7.858, -5.792, 21.288]]}, "structure_relaxed_in_r2scan": {"lattice_angstrom": [[-7.738, 5.472, 0.0], [-3.869, -10.944, 0.0], [-2.358, 0.672, 38.293]], "species": ["Ga", "Ga", "Ga", "Ga", "Ga", "Ga", "Y", "Y", "Y", "Y", "Y", "Y", "P", "Y", "Y", "P", "Y", "Y", "P", "Y", "P", "P", "Al", "Y", "Al", "P", "P", "Al", "P", "P", "Al", "P", "Al", "Al", "Al", "Al", "P", "Al", "Al", "Al", "P", "Al", "P", "P", "P", "Al", "P", "Al", "P", "Al", "P", "Al", "P", "Al", "P", "Al", "P", "Al", "P", "Al", "P", "Al", "P", "Al", "P", "Al", "P", "Al", "P", "Al", "P", "Al", "P", "Al", "P", "Al", "P", "Al", "P", "Al", "P", "Al", "P", "Al", "P", "Al", "P", "Al", "P", "Al", "P", "Al", "P", "Al", "P", "Al", "P", "Al", "P", "Al", "P", "Al", "P", "Al", "P", "Al", "P", "Al", "P", "Al", "P", "Al", "P", "Al", "P", "P", "P", "P", "P", "Al", "P", "Al", "Al", "Al", "Al", "Al", "Al", "Al", "Al", "P", "P", "Al", "P", "P", "P", "P", "P", "Y", "Al", "Al", "Al", "P", "P", "Y", "Y", "Y", "P", "Y", "Y", "P", "Y", "Y", "Y", "Y", "Y", "Y", "Ga", "Ga", "Ga", "Ga", "Ga", "Ga", "Ga", "Ga", "Ga", "Ga", "Ga", "Ga", "Y", "Y", "Y", "Y", "Y", "Y", "Y", "Y", "Y", "Y", "Y", "Y", "Ga", "Ga", "Ga", "Ga", "Ga", "Ga"], "cartesian_positions_angstrom": [[-7.661, -7.396, -15.438], [-3.49, -5.555, -15.502], [-1.703, -0.01, -15.49], [-5.571, -1.948, -15.489], [-7.523, 1.771, -15.483], [-9.409, -3.722, -15.432], [-2.654, -2.81, -14.919], [-4.703, 0.828, -14.851], [-6.46, -4.718, -14.762], [-8.369, -0.969, -14.741], [-6.604, 4.511, -14.73], [-4.548, -8.258, -14.697], [-5.728, -6.696, -12.829], [-1.823, -0.028, -12.38], [-9.442, -3.686, -12.265], [-2.692, -2.565, -12.256], [-3.256, -5.304, -12.329], [-5.438, -2.043, -12.264], [-4.558, 0.555, -12.194], [-7.756, 1.878, -12.036], [-8.195, -1.004, -11.943], [-6.881, 4.59, -11.925], [-6.683, -4.838, -11.84], [-8.178, -7.612, -11.97], [-4.393, -7.914, -11.282], [-1.795, 1.444, -9.814], [-5.634, -4.072, -9.764], [-4.007, 0.343, -9.812], [-6.012, 1.523, -9.663], [-1.946, -4.289, -9.714], [-7.485, 5.499, -9.718], [-9.62, -3.915, -9.53], [-7.812, -0.163, -9.645], [-7.758, -5.342, -9.561], [-3.864, -5.726, -9.491], [-1.973, -2.756, -7.902], [-3.848, -1.264, -7.946], [-5.724, -2.724, -7.805], [-5.799, -8.272, -7.725], [-5.89, 2.755, -7.702], [-7.737, -6.895, -7.764], [-9.651, -2.714, -7.584], [-7.79, 4.131, -7.799], [-7.679, -1.428, -7.688], [-3.891, -6.913, -7.521], [-3.878, -0.036, -5.865], [-5.79, -4.073, -5.834], [-7.703, -5.496, -5.824], [-5.793, 1.369, -5.788], [-7.758, 5.456, -5.825], [-1.929, -4.049, -5.859], [-3.86, -5.411, -5.737], [-1.957, 1.334, -5.789], [-7.733, 0.026, -5.809], [-9.66, -4.163, -5.746], [-5.804, -8.208, -3.869], [-3.869, -1.368, -3.869], [-5.804, -2.736, -3.869], [-7.738, -6.84, -3.869], [-9.673, -2.736, -3.869], [-7.738, 4.104, -3.869], [-1.935, -2.736, -3.869], [-3.869, -6.84, -3.869], [-5.804, 2.736, -3.869], [-7.738, -1.368, -3.869], [-3.869, -5.472, -1.935], [-1.935, 1.368, -1.935], [-3.869, 0.0, -1.935], [-5.804, -4.104, -1.935], [-7.738, 0.0, -1.935], [-9.673, -4.104, -1.935], [-7.738, 5.472, -1.935], [-1.935, -4.104, -1.935], [-7.738, -5.472, -1.935], [-5.804, 1.368, -1.935], [-1.935, -2.736, 0.0], [-3.869, -6.84, 0.0], [-5.804, -8.208, 0.0], [-3.869, -1.368, 0.0], [-5.804, 2.736, 0.0], [-7.738, -1.368, 0.0], [-9.673, -2.736, 0.0], [-7.738, 4.104, 0.0], [-5.804, -2.736, 0.0], [-7.738, -6.84, 0.0], [-7.738, 5.472, 1.935], [-1.935, -4.104, 1.935], [-3.869, -5.472, 1.935], [-1.935, 1.368, 1.935], [-7.738, -5.472, 1.935], [-5.804, 1.368, 1.935], [-7.738, 0.0, 1.935], [-9.673, -4.104, 1.935], [-3.869, 0.0, 1.935], [-5.804, -4.104, 1.935], [-9.673, -2.736, 3.869], [-7.738, 4.104, 3.869], [-1.935, -2.736, 3.869], [-3.869, -6.84, 3.869], [-5.804, -2.736, 3.869], [-7.738, -6.84, 3.869], [-5.804, 2.736, 3.869], [-7.738, -1.368, 3.869], [-5.804, -8.208, 3.869], [-3.869, -1.368, 3.869], [-7.732, -0.003, 5.832], [-9.671, -4.098, 5.827], [-7.744, 5.483, 5.768], [-1.928, -4.113, 5.822], [-3.848, 0.04, 5.736], [-5.817, -4.092, 5.828], [-7.745, -5.486, 5.842], [-5.795, 1.382, 5.82], [-3.873, -5.454, 5.794], [-1.922, 1.4, 5.821], [-3.808, -1.364, 7.598], [-7.792, 4.061, 7.644], [-3.845, -6.797, 7.734], [-7.74, -1.344, 7.812], [-5.749, -8.15, 7.744], [-7.733, -6.849, 7.851], [-5.782, -2.674, 7.743], [-5.847, 2.725, 7.785], [-9.661, -2.732, 7.78], [-1.961, -2.822, 7.813], [-3.822, 0.155, 9.352], [-7.641, 5.471, 9.492], [-7.574, -5.24, 9.649], [-4.04, -5.538, 9.733], [-5.816, 1.367, 9.724], [-9.648, -4.077, 9.701], [-7.778, -0.116, 9.851], [-5.646, -9.404, 9.788], [-5.696, -3.824, 9.771], [-2.011, -4.196, 9.858], [-7.745, 3.828, 11.171], [-3.528, -1.129, 11.208], [-3.957, 2.965, 11.279], [-4.323, -7.897, 11.419], [-6.068, -5.456, 11.876], [-2.028, -2.836, 11.914], [-7.922, -1.195, 12.058], [-6.121, 4.318, 12.511], [-9.075, -3.882, 12.428], [-5.44, -2.432, 12.501], [-6.879, 1.495, 12.602], [-4.239, 0.409, 12.6], [-2.8, -5.643, 12.651], [-1.44, 0.197, 12.655], [-5.945, -7.496, 13.297], [-5.989, -5.011, 14.953], [-4.023, -8.467, 15.034], [-7.936, -1.227, 15.008], [-2.154, -3.068, 15.033], [-5.953, 4.216, 15.18], [-4.076, 0.61, 15.246], [-8.868, -3.974, 15.658], [-1.159, -0.293, 15.703], [-6.958, 1.497, 15.741], [-5.086, -2.195, 15.687], [-3.04, -5.79, 15.747], [-6.961, -7.635, 16.09], [-4.945, -6.706, 17.402], [-10.827, -4.849, 17.367], [-5.104, 2.405, 17.541], [-3.09, -1.268, 17.35], [-8.886, 0.582, 17.345], [-6.954, -3.071, 17.307], [-2.062, 1.447, 18.142], [-7.97, 3.341, 18.073], [-6.033, -0.352, 18.09], [-4.055, -3.97, 18.058], [-9.815, -2.159, 18.085], [-7.938, -5.719, 18.108], [-4.981, -6.71, 20.461], [-10.809, -4.879, 20.5], [-5.045, 2.457, 20.531], [-3.106, -1.201, 20.473], [-8.904, 0.593, 20.483], [-6.951, -3.078, 20.464], [-2.109, 1.543, 21.227], [-8.009, 3.364, 21.151], [-6.028, -0.302, 21.173], [-4.015, -3.98, 21.144], [-9.846, -2.164, 21.232], [-7.872, -5.8, 21.253]]}}], "notes_on_the_results": {"notes": ["in cells 1, 2 and 3 the two interfaces together are rich in the semiconductor's anions, as the search could choose among a face's endings and add atoms; a real contact with fewer to draw on could have another barrier", "in 1 of its 3 cells the two crystals have mixed, so the interface isn't abrupt: the barrier there is that of the mixed layer found, and not of the contact's own crystal and face, and the interface energy includes the heat of that reaction, as far as this thin cell and short search let it go", "the search could add or remove atoms at the chemical potentials given, as if from a reservoir, and the interface energy includes what that gained; had the two crystals been their only source, with pure elements left over, the same cells would give 0.83 J/m², or less if those elements reacted in turn"]}, "run_times": ["structure search with the learned potential PET-MAD, 7 runs (81 to 192 atoms): 404 to 963 s each on 16 vCPUs (AMD EPYC, Intel Xeon).", "r²SCAN relaxation in our DFT code, 3 runs (81 to 192 atoms): 40 to 265 s each on 16 vCPUs (AMD EPYC).", "r²SCAN single point in our DFT code (81 atoms): 114 s on 16 vCPUs (AMD EPYC).", "r²SCAN single point in our DFT code, 2 runs (186 to 192 atoms): 136 to 255 s each on 16 vCPUs (AMD EPYC, Intel Xeon)."]}